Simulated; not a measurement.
{"formula": "Ni3IrGa4", "space_group": "I4/mmm", "property": "plasma frequency and Fermi velocity", "method": {"name": "r²SCAN", "program": "The DFT code and BoltzTraP2 26.3.1", "known_error": "In our tests on 28 metals, its plasma frequencies missed the measured ones by 13% in the median and were mostly too high, most of all in the magnets Fe and FeSn, at 1.7 and 2.6 times the measured."}, "notes": ["BoltzTraP2 interpolated the bands from 1391 irreducible k-points. The sums over the Fermi surface are at 300 K, without spin–orbit coupling. The plasma frequency is Drude's, unscreened. All electrons are taken to have one mean free path λ, which isn't calculated. Correlations that make electrons heavier are left out.", "These are the figures of the magnetic order that is given, and can change much with that order."], "caution": "The crystal's structure or ground state is in some doubt; see the notes after the results.", "values": {"plasma_frequency_eV": 4.27, "rms_fermi_velocity_1e5_m_per_s": 4.55, "resistivity_times_mean_free_path_1e-16_ohm_m2": 14.3, "lowest_plasma_frequency_eV": 3.55, "highest_plasma_frequency_eV": 4.59, "resistivity_times_mean_free_path_along_best_axis_1e-16_ohm_m2": 12.4, "resistivity_times_mean_free_path_along_worst_axis_1e-16_ohm_m2": 20.8, "spin_polarisation_of_current_percent": 29}, "structure": {"cell": {"a": 3.993, "c": 12.576}, "sites": [["Ni", "2a", 0, 0, 0], ["Ni", "4e", 0, 0, 0.2555], ["Ir", "2b", 0, 0, 0.5], ["Ga", "8g", 0, 0.5, 0.1304]], "relaxed_in": "r²SCAN", "starting_structure": "a calculated one from the Alexandria database"}, "ground_state": {"method": "r²SCAN", "program": "dft", "energy_above_hull_meV_per_atom": 68, "magnetic_order": "ferromagnetic", "kind_of_order_is_decided_in_this_method": false}, "notes_on_the_results": {"notes": ["The plasma frequency is 4.59 eV in the ab plane and 3.55 along c, with a root mean square of 4.27.", "The resistivity times λ is 12.4 × 10⁻¹⁶ Ω m² in the ab plane and 20.8 along c, with a harmonic mean of 14.3.", "The mean plasma frequency is 3.42 eV for the majority spin and 2.55 eV for the minority spin, which add in squares. In these sums the two spins have 0.21 and 0.21 states per eV and atom, with root-mean-square velocities of 5.18 and 3.83 × 10⁵ m/s. With one relaxation time, the current's spin polarisation is 29%, in favour of the majority spin.", "The remaining notes are on the crystal's structure and ground state.", "The magnetic order is undecided, since the lowest states are too close to rank with confidence. DFT often gives a metal weak moments that the real one lacks, so this one's may not be real."]}, "run_times": {"this_property": ["r²SCAN single point with band energies, 8 runs (8 atoms, 972 k-points, spin-polarised): from 14 s (bands at 87 k-points) to 25 s (bands at 695 k-points) on 16 vCPUs (AMD EPYC), summing to 2.8 min.", "BoltzTraP2, band interpolation and Boltzmann transport, 4 runs (8 atoms, 11 bands): from 13 s (525 irreducible k-points) to 27 s (1,391 irreducible k-points) on 4 vCPUs (AMD EPYC), summing to 72 s.", "Together these used 49 vCPU-minutes."]}}